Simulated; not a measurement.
{"formula": "PTeSe3", "space_group": "P2_1/c", "property": "effective masses", "method": {"name": "r²SCAN+rVV10 without spin–orbit coupling or phonons, as the bare bands' conductivity masses, averaged over each edge's carriers at 300 K", "program": "The DFT code and BoltzTraP2 26.3.1", "known_error": "In our tests against HSE06 with spin–orbit coupling, r²SCAN's mean masses were 8% off for the electrons of 12 semiconductors and 13% off for the holes of nine, which were mostly too light."}, "notes": ["The layers lie in the bc plane.", "A carrier's mass is the harmonic mean over directions.", "The distance to the next band is the least at one k-point, among the states within 0.1 eV of the edge.", "Spin–orbit coupling on its heavy atoms can change the masses markedly.", "Coordinates of k are in the reciprocal axes of the conventional cell.", "The remaining notes are on the crystal's structure and ground state.", "Without spin–orbit coupling, a narrow gap in r²SCAN+rVV10 of a compound of Sb, Te, Hg or Tl can be too wide as well as too narrow."], "values": {"electron_mass_mₑ": 1.0, "electron_masses_by_direction_mₑ": {"at 19° from the normal to the bc plane": 0.47, "at 19° from c": 2.0, "along b": 3.5}, "electron_mass_within_layers_mₑ": 2.1, "electron_density_of_states_mass_mₑ": 1.9, "effective_density_of_conduction_states_at_300_K_per_cm3": 6.5e+19, "conduction_bottom_at": "near k = (0.04, 0.04, −0.04)", "distance_to_the_next_conduction_band_eV": 0.0, "hole_mass_mₑ": 1.4, "hole_masses_by_direction_mₑ": {"at 3° from the normal to the ab plane": 0.56, "along b": 4.8, "at 3° from a": 7.0}, "hole_mass_within_layers_mₑ": 1.4, "hole_density_of_states_mass_mₑ": 2.8, "effective_density_of_valence_states_at_300_K_per_cm3": 1.2e+20, "valence_top_at": "zone-boundary point k = (0.5, 0, 0)", "distance_to_the_next_valence_band_eV": 0.0}, "structure": {"cell": {"a": 6.456, "b": 10.351, "c": 10.313, "beta": 121.79}, "sites": [["P", "4e", 0.0492, 0.081, 0.4502], ["Te", "4e", 0.2083, 0.1362, 0.1725], ["Se", "4e", 0.0915, 0.5013, 0.2862], ["Se", "4e", 0.1682, 0.7507, 0.0547], ["Se", "4e", 0.429, 0.1235, 0.5968]], "relaxed_in": "r²SCAN+rVV10", "starting_structure": "a calculated one from the Alexandria database"}, "ground_state": {"method": "r²SCAN+rVV10", "program": "dft", "energy_above_hull_meV_per_atom": 65, "magnetic_order": "none"}, "run_times": {"this_property": ["r²SCAN+rVV10 single point with band energies, 7 runs (20 atoms, 45 k-points): from 10 s (bands at 1 k-point) to 68 s (bands at 320 k-points) on 16 vCPUs (AMD EPYC), summing to 4.8 min.", "BoltzTraP2, band interpolation and Boltzmann transport (20 atoms, 7 bands, 738 irreducible k-points): 19 s on 4 vCPUs (AMD EPYC).", "Together these used 79 vCPU-minutes."]}}